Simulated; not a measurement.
{"formula": "Lu2MgGe2", "space_group": "P4/mbm", "property": "Bader charges", "method": {"name": "r²SCAN, with Bader's analysis of the density", "program": "our DFT code", "known_error": "In our tests on over 100 crystals, our DFT code's and VASP's mean charges of an element differed by 0.01 e in the median, and by about 0.3 e at most, in perchlorates, where our DFT code's match a calculation with all the electrons."}, "notes": ["A Bader charge is not an oxidation state: in a salt it's usually smaller, and in an alloy it also counts how the atoms share the space.", "Our own script averages the atoms' charges, and gives any maximum of the density on a bond between two like atoms of a non-metal or metalloid to those atoms.", "Electrons between the atoms, as in an electride, count as an atom's unless the density has a maximum there."], "values": {"mean_charges_e": {"Lu": 1.44, "Mg": 1.16, "Ge": -2.02}, "mean_basin_volumes_Å3": {"Lu": 16.9, "Mg": 10.3, "Ge": 30.1}}, "structure": {"cell": {"a": 7.101, "c": 4.137}, "sites": [["Lu", "4g", 0.1773, 0.6773, 0], ["Mg", "2b", 0, 0, 0.5], ["Ge", "4h", 0.3753, 0.8753, 0.5]], "relaxed_in": "r²SCAN", "starting_structure": "a calculated one from the Materials Project"}, "ground_state": {"method": "r²SCAN", "program": "our DFT code", "energy_above_hull_meV_per_atom": 0, "magnetic_order": "none"}, "run_times": {"this_property": ["Our DFT code, r²SCAN single point with Bader charges (10 atoms, 400 k-points): 29 s on 4 vCPUs (AMD EPYC)."]}}